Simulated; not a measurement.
{"formula": "RbTlSrCl6", "space_group": "P-31c", "property": "effective masses", "method": {"name": "r²SCAN+rVV10 without spin–orbit coupling or phonons, as the bare bands' conductivity masses, averaged over each edge's carriers at 300 K", "program": "The DFT code and BoltzTraP2 26.3.1", "known_error": "We have no test on bands as narrow as its holes', whose masses depend strongly on the functional, and whose real carriers often hop as small polarons, while in our tests the electrons' masses of 12 semiconductors were 8% off HSE06's."}, "notes": ["A carrier's mass is the harmonic mean over directions.", "The distance to the next band is the least at one k-point, among the states within 0.1 eV of the edge.", "A density-of-states mass gives the effective density of states at 300 K, and can lie under the conductivity mass where a band isn't parabolic.", "Coordinates of k are in the reciprocal axes of the conventional cell.", "The remaining notes are on the crystal's structure and ground state.", "The gap of a halide in r²SCAN+rVV10 is typically 25 to 35% too narrow, by our tests."], "caution": "Some of these results are doubtful; see the notes after them.", "structure": {"cell": {"a": 7.239, "c": 13.217}, "sites": [["Rb", "2b", 0, 0, 0], ["Tl", "2c", "1/3", "2/3", 0.25], ["Sr", "2d", "2/3", "1/3", 0.25], ["Cl", "12i", 0.0296, 0.387, 0.1347]], "relaxed_in": "r²SCAN+rVV10", "starting_structure": "a calculated one from the Alexandria database"}, "values": {"electron_mass_mₑ": 2.0, "electron_masses_by_direction_mₑ": {"in the ab plane": 1.8, "along c": 2.5}, "electron_density_of_states_mass_mₑ": 1.6, "effective_density_of_conduction_states_at_300_K_per_cm3": 5.1e+19, "conduction_bottom_at": "Γ", "distance_to_the_next_conduction_band_eV": 0.0, "hole_mass_mₑ": 17, "hole_masses_by_direction_mₑ": {"in the ab plane": 30, "along c": 8.8}, "hole_density_of_states_mass_mₑ": 21, "effective_density_of_valence_states_at_300_K_per_cm3": 2.3e+21, "valence_top_at": "near k = (0.61, −0.28, 0.42)", "distance_to_the_next_valence_band_eV": 0.0}, "ground_state": {"method": "r²SCAN+rVV10", "program": "dft", "energy_above_hull_meV_per_atom": 55, "magnetic_order": "none"}, "notes_on_the_results": {"notes": ["HSE06 puts the valence top at Γ, so the holes' masses may differ from these."]}, "run_times": {"this_property": ["r²SCAN+rVV10 single point with band energies, 5 runs (18 atoms, 32 k-points): from 7 s (bands at 18 k-points) to 41 s (bands at 320 k-points) on 16 vCPUs (Intel Xeon), summing to 2.0 min.", "r²SCAN+rVV10 single point with band energies (18 atoms, 32 k-points, bands at 1 k-point): 16 s on 4 vCPUs (Intel Xeon).", "BoltzTraP2, band interpolation and Boltzmann transport (18 atoms, 18 bands, 130 irreducible k-points): 7 s on 4 vCPUs (Intel Xeon).", "Together these used 34 vCPU-minutes."]}}